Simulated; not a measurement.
{"formula": "Ba2ScO3Cl", "space_group": "P4/nmm", "property": "relaxed structure and formation energy", "method": {"name": "r²SCAN", "program": "dft", "known_error": "On oxides and halides in our tests, it missed measured formation enthalpies by 0.07 eV per atom and volumes by 1% on average. Its competing phases and elements may have used any of our builds. Put on one zero, their energies agreed within 0.13 meV per atom in nine of ten, but about one magnetic run in fifty ended in another state."}, "notes": ["A learned potential took the relaxation's first steps, and DFT finished it. No distortion of lower symmetry was looked for, except any that an order of spins or orbitals brings, so the crystal may be unstable against one.", "The hull is built from a list of measured and predicted phases of these elements, in the same method. Most of those were relaxed by a learned potential and then loosely by DFT, which in a few left the potential's cell as it was.", "In our tests the cohesive energies of 22 transition metals missed by 0.4 eV per atom on average, and a compound carries its elements' errors in proportion.", "A label such as Ba1 counts that element's sites, in the structure's order.", "The formation energy is relative to bcc Ba, hcp Sc (ferromagnetic in r²SCAN, unlike the real metal; the moments lower that metal by about 40 meV per Sc atom), O₂ molecules and Cl₂ molecules.", "Our list of phases has no other structure of this formula, so none was compared.", "The gap in r²SCAN is typically 20 to 30% too narrow, by our tests."], "values": {"formation_energy_eV_per_atom": -3.31, "energy_above_hull_meV_per_atom": 0, "cohesive_energy_eV_per_atom": 5.87, "band_gap_eV": 3.95, "gap_is_direct": false, "least_direct_gap_eV": 4.2, "density_g_per_cm3": 5.1, "volume_Å3_per_atom": 18.76, "magnetic_order": "none", "dimensions_of_bonding": 3, "is_polar": false, "nearest_neighbours_Å": {"Sc–O": 1.97, "Ba–O": 2.63, "Sc–Cl": 3.13}, "neighbours": {"Ba1": "9 O (1 at 2.63, 4 at 2.93 and 4 at 2.98 Å)", "Ba2": "4 O at 2.72 Å and 5 Cl (4 at 3.17 and 1 at 3.39 Å)", "Sc": "5 O (1 at 1.97 and 4 at 2.12 Å) and 1 Cl at 3.13 Å", "O1": "1 Sc at 1.97 Å and 5 Ba (1 at 2.63 and 4 at 2.98 Å)", "O2": "2 Sc at 2.12 Å (163° apart) and 4 Ba (2 at 2.72 and 2 at 2.93 Å)", "Cl": "1 Sc at 3.13 Å and 5 Ba (4 at 3.17 and 1 at 3.39 Å)"}, "shortest_distances_of_other_pairs_Å": {"Ba–Sc": 3.44, "Ba–Ba": 3.76}, "lowest_mixture_of_other_formulas": [{"formula": "Ba3Sc2O5Cl2", "space_group": "I4/mmm", "share_of_atoms": 0.857, "formation_energy_eV_per_atom": -3.374, "structure_is_by_analogy": true}, {"formula": "BaO", "space_group": "Fm-3m", "share_of_atoms": 0.143, "formation_energy_eV_per_atom": -2.759, "structure_is_from": "the Materials Project"}], "energy_above_that_mixture_meV_per_atom": -24}, "structure": {"origin_choice": 2, "cell": {"a": 4.201, "c": 14.888}, "sites": [["Ba", "2c", 0.25, 0.25, 0.0962], ["Ba", "2c", 0.25, 0.25, 0.349], ["Sc", "2c", 0.25, 0.25, 0.7874], ["O", "2c", 0.25, 0.25, 0.9195], ["O", "4f", 0.75, 0.25, 0.2333], ["Cl", "2c", 0.25, 0.25, 0.577]], "relaxed_in": "r²SCAN", "before_relaxation": {"source": "a calculated one from the Open Quantum Materials Database", "space_group": "P4/nmm", "origin_choice": 2, "cell": {"a": 4.211, "c": 14.885}, "sites": [["Ba", "2c", 0.25, 0.25, 0.0971], ["Ba", "2c", 0.25, 0.25, 0.352], ["Sc", "2c", 0.25, 0.25, 0.7858], ["O", "2c", 0.25, 0.25, 0.9186], ["O", "4f", 0.75, 0.25, 0.2355], ["Cl", "2c", 0.25, 0.25, 0.5743]]}}, "notes_on_the_results": {"notes": ["Through its 9 O, Ba1 shares faces with 5 Ba and 4 Sc, edges with 4 Ba, and corners with 8 Ba and 1 Sc. Through its 4 O and 5 Cl, Ba2 shares faces with 5 Ba and 4 Sc, edges with 4 Ba, and corners with 8 Ba and 1 Sc. Through its 5 O and 1 Cl, Sc shares faces with 8 Ba, and corners with 2 Ba and 4 Sc (Sc–O–Sc 163°).", "The relaxed crystal is itself among the listed phases, one from OQMD.", "No moments survive from a start with parallel spins.", "The band gap is indirect, from A to Γ. The least direct gap lies at Γ."]}, "run_times": {"relaxation_and_ground_state": ["The learned potential PET-MAD, first guess at the structure, which DFT may not use (14 atoms): 5 s on 4 vCPUs (AMD EPYC).", "r²SCAN single point, 2 runs (14 atoms): 15 s (32 k-points, spin-polarised) and 18 s (243 k-points) on 4 vCPUs (Intel Xeon).", "r²SCAN relaxation (14 atoms, 32 k-points, 5 steps): 15 s on 4 vCPUs (Intel Xeon).", "r²SCAN single point with band energies, 2 runs (14 atoms, 32 k-points): 13 s (bands at 13 k-points) and 24 s (bands at 43 k-points) on 4 vCPUs (Intel Xeon).", "Together these used 6.0 vCPU-minutes."]}}